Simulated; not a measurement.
{"formula": "Al2SiO5", "space_group": "Pnma", "property": "point defect", "of": {"defect": "Si on Al's site", "site": ["Al", "4c", 0.1549, 0.25, 0.3575]}, "method": {"name": "r²SCAN supercell at one k-point, searched from several starting structures in PBEsol, corrected for its size, and set against HSE06's band edges", "program": "VASP 6.6.1, with our DFT code for the band edges and the permittivity, and pydefect 0.10.1 for the correction"}, "notes": ["Charges from +1 to −1 were calculated, in a supercell of 64 atoms whose images lie 9.5 Å apart. There, at one mean-value k-point, away from Γ, VASP relaxed twelve defect structures with PBEsol, and then, with r²SCAN, the best at each charge that the defect held. A relaxation stops, often at its first step in the second functional, once it is predicted to gain under 4 meV more in the first or 8 meV in the second, and that gain is counted. One that runs out of steps may have up to 50 meV left. The size correction (after Kumagai and Oba) uses a static permittivity of 6.5 to 7.5 by axis. Of two sites it is on the one that is lowest at a charge of +1, by 0.51 eV in PBEsol. Its other charges were started only there, and on another site its levels may differ.", "The remaining notes are on the crystal's structure and ground state.", "The gap in r²SCAN is typically 20 to 30% too narrow, by our tests."], "caution": "Some of these results are doubtful; see the notes after them.", "structure": {"cell": {"a": 7.68, "b": 5.767, "c": 7.499}, "sites": [["Al", "4a", 0, 0, 0], ["Al", "4c", 0.1549, 0.25, 0.3575], ["Si", "4c", 0.3403, 0.25, 0.8464], ["O", "4c", 0.0017, 0.25, 0.5231], ["O", "4c", 0.0665, 0.25, 0.1431], ["O", "4c", 0.4091, 0.25, 0.6399], ["O", "8d", 0.2227, 0.0143, 0.8742]], "relaxed_in": "r²SCAN", "starting_structure": "a measured one from the Crystallography Open Database"}, "values": {"host_band_gap_eV": 7.07, "stable_charges": null, "transition_levels": [{"charges": "+1/0", "above_valence_band_eV": null, "below_conduction_band_eV": null}, {"charges": "0/-1", "above_valence_band_eV": null, "below_conduction_band_eV": null}], "formation_energy_with_fermi_level_at_valence_band_top_eV": {"+1": -3.54, "0": null, "-1": 9.17}, "formation_energy_with_fermi_level_in_mid_gap_eV": -0.01, "growth_for_these_energies": {"favours_the_defect": "most", "chemical_potentials_from_elements_at_0_K_eV": {"Si": 0.0, "Al": -1.48}, "in_equilibrium_with": ["elemental Si", "solid SiO₂ from the Materials Project"]}, "opposite_growth": {"chemical_potentials_from_elements_at_0_K_eV": {"Si": -6.88, "Al": -6.62}, "in_equilibrium_with": ["O₂ gas at 1000 K and 1 bar", "solid Al₂O₃ from the Materials Project"], "adds_to_formation_energy_eV": 1.73}, "unpaired_electrons": {"+1": 0, "0": 1, "-1": 0}}, "ground_state": {"method": "r²SCAN", "program": "our DFT code", "energy_above_hull_meV_per_atom": 0, "magnetic_order": "none"}, "notes_on_the_results": {"notes": ["Aligned by the mean electrostatic potential, HSE06's valence-band top lies 0.90 eV below r²SCAN's, and its conduction-band bottom 0.20 eV above r²SCAN's, whose gap is 5.97 eV with the supercell's settings. Unless it is said below, a deep level stays put while those edges move, so its depth changes by that edge's shift.", "The charges' crossing (+1/−1) lies 6.35 eV above the valence-band top.", "At a charge of +1, it has 4 O at 1.61 to 1.68 Å, where Al had 4 O at 1.71 to 1.80 Å. At a charge of −1, it has 3 O at 1.66 to 1.88 Å, where Al had 4 O at 1.71 to 1.80 Å (of which 1 O is now 2.50 Å away), and lies 0.3 Å off the site, and one O atom has moved 0.8 Å away from the defect's site. At a charge of 0 the defect has the localised electron. 25% of its orbital is on one Si, with 52% in all on four O and 6% on one Al nearby. The Si's 4 bonds to O, of 1.63 Å, lengthen by between 0.05 and 0.11 Å. At one O, the angle between its two bonds closes from 174° to 161°.", "The following capture's numbers are only for information, and aren't settled, since the energy of one of its two charges isn't. At a charge of 0 the defect can capture a hole from the valence-band top, which frees 6.05 eV. The atoms then move, by 2.5 amu^½ Å in mass-weighted distance, and give 2.91 eV to phonons, so the emission peaks at 3.14 eV. Of that relaxation, 0.50 eV is the correction for the cell's size, mostly for the ions' polarisation beyond it. The motion and its forces are only those within the cell. By the forces that set off that motion, the phonons' mean energy is 80 meV, and so the Huang–Rhys factor is 36. That makes the band 1.14 eV wide at half its height in the cold, and 1.19 eV at 300 K. The two states' parabolas cross 0.85 eV up, which is the classical barrier to capture without light. Any error in HSE06's gap passes into these energies.", "At a charge of 0 the electron is loosely trapped. In our tests such ones came out up to 1.1 eV deeper than in HSE06, so that charge's energy and levels aren't settled.", "These numbers aren't settled, and are only for information. The charges that came out stable are +1, 0 and −1. With the Fermi level at the valence-band top, the formation energy came out at 2.51 eV at a charge of 0. A localised carrier's energy is from an orbital of the distorted cell without it, and moves with its band edge from r²SCAN to HSE06. Counted from the valence-band top, the runs put the level (+1/0) at 6.05 eV and the level (0/−1) at 6.66 eV.", "O₂ is taken as no richer than at 1000 K and 1 bar, and all else is at 0 K. With the Fermi level less than 3.54 eV above the valence-band top its energy is below zero, so it would form until it had pushed the Fermi level back.", "Only the nearest neighbours are listed, so longer bonds may be left out. HSE06 often makes so wide a gap too narrow, by a few tenths of an eV or, in the widest, by over 2 eV, so levels may lie further from one edge or both than is given, and one just inside the true gap may be missed. The edges' error also passes into the formation energies of charged states, and of those with a shallow or localised carrier.", "Another form of this crystal is 5 meV per atom lower, so this one may be unstable to a distortion that this supercell can't hold."], "on_the_method": {"known_error": "This sort of defect wasn't checked systematically, but donors' levels deeper than 0.1 eV were 0.4 eV from measured ones on average, and anion vacancies' 0.6 eV; formation energies were 0.5 eV off for Schottky and Frenkel pairs, nearly all in halides, and a like calculation of neutral oxygen vacancies was 0.8 eV off."}}, "run_times": {"this_property": ["Our DFT code, r²SCAN single point (32 atoms, 36 k-points): 11 s on 4 vCPUs (AMD EPYC).", "Our DFT code, HSE06 single point with band energies (32 atoms, 16 k-points, bands at 2 k-points): 62 s on 16 vCPUs (AMD EPYC).", "Our DFT code, r²SCAN single point with band energies (32 atoms, 54 k-points, bands at 4 k-points): 15 s on 4 vCPUs (AMD EPYC).", "Our DFT code, r²SCAN DFPT Γ-point phonons, permittivity and Born charges with their ground state (32 atoms, 36 k-points, further k-points of its own for the field's response): 47 s on 16 vCPUs (AMD EPYC).", "pydefect, finite-size charge corrections, 18 runs: 1 to 2 s each on 4 vCPUs (Intel Xeon), summing to 35 s.", "Its runs, timed or not, include those on the perfect crystal, and any on an element, but not those behind its hull of competing phases."]}}